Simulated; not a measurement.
{"formula": "La3SiO2N3", "space_group": "Fmm2", "property": "lattice thermal conductivity", "of": {"temperature_K": 300}, "method": {"name": "harmonic phonons by finite displacements in r²SCAN", "program": "Our DFT code for the forces and phonopy 4.13 for the interpolation, with our own scripts for the force constants and sums", "known_error": "In our tests of r²SCAN, 11 of 136 crystals with a measured structure had an imaginary mode, and in 7 crystals whose lowest mode was at 20i to 73i cm⁻¹, VASP's lay within 9 cm⁻¹ of it."}, "notes": ["Wavevectors q are in the reciprocal axes of the conventional cell.", "The remaining notes are on the crystal's structure and ground state.", "The gap in r²SCAN is typically 20 to 30% too narrow, by our tests."], "caution": "Some of these results are doubtful; see the notes after them.", "structure": {"cell": {"a": 9.701, "b": 11.125, "c": 9.554}, "sites": [["La", "4a", 0, 0, 0], ["La", "4a", 0, 0, 0.3452], ["La", "8b", 0.25, 0.25, 0.417], ["La", "8d", 0.1783, 0, 0.6773], ["Si", "8c", 0, 0.2477, 0.1804], ["O", "8c", 0, 0.1543, 0.5406], ["O", "8d", 0.2424, 0, 0.4273], ["N", "8c", 0, 0.1511, 0.8174], ["N", "16e", 0.1403, 0.1514, 0.1787]], "relaxed_in": "r²SCAN", "starting_structure": "a calculated one from the Materials Project"}, "values": {"conductivity_W_per_m_K": null}, "ground_state": {"method": "r²SCAN", "program": "our DFT code", "energy_above_hull_meV_per_atom": 26, "magnetic_order": "none"}, "notes_on_the_results": {"notes": ["No conductivity was calculated, since the Boltzmann equation needs every phonon to be real.", "There are imaginary modes at 1 of the 5 wavevectors that were calculated. The lowest calculated mode is 92i cm⁻¹ at the zone-boundary point q = (0, 1, 0). It has 64% of its kinetic energy on O and 34% on N. O moves furthest. So the crystal would distort at 0 K, unless zero-point motion prevents it. Heat can make such a structure stable, which harmonic phonons can't show."]}, "run_times": {"this_property": ["Our DFT code, r²SCAN single point (18 atoms, 128 k-points): 33 s on 4 vCPUs (AMD EPYC).", "Our DFT code, r²SCAN single point, 137 runs: from 15 s (18 atoms, 128 k-points) to 54 s (36 atoms, 64 k-points) on 16 vCPUs (AMD EPYC), summing to 72 min.", "Our DFT code, r²SCAN DFPT permittivity and Born charges with their ground state (18 atoms, 4×4×4 k-mesh, further k-points of its own for the field's response): 31 s on 16 vCPUs (AMD EPYC).", "phonopy, phonon spectrum and thermal properties from given force constants (18 atoms): 5 s on 4 vCPUs (AMD EPYC).", "phonopy, phonon density of states from given force constants (18 atoms): 3 s on 4 vCPUs (AMD EPYC).", "Together these used 19 vCPU-hours."]}}